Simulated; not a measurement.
{"formula": "Zn2BeO3", "space_group": "Imm2", "property": "point defect", "of": {"defect": "Al on Zn's site"}, "method": {"name": "DD-RSH-CAM supercell at one k-point, with the atoms held where r²SCAN left them after a search in PBEsol, and corrected for its size", "program": "VASP 6.6.1, with our DFT code for the band gap and the permittivities, and pydefect 0.10.1 for the correction", "known_error": "Seventeen donors' levels were 0.19 eV from measured ones on average, but the six deeper than 0.1 eV were 0.4 off and the worst 1.7."}, "notes": ["Charges from +1 to −1 were calculated, in a supercell of 96 atoms whose images lie 10.6 Å apart. There, at one mean-value k-point, away from Γ, VASP relaxed ten defect structures with PBEsol, and then, with r²SCAN, the best at each charge that the defect held. A relaxation stops, often at its first step in the second functional, once it is predicted to gain under 4 meV more in the first or 8 meV in the second, and that gain is counted. One that runs out of steps may have up to 50 meV left. The size correction (after Kumagai and Oba) uses a static permittivity of 8.0 to 10.5 by axis.", "Only the nearest neighbours are listed, so longer bonds may be left out.", "The remaining notes are on the crystal's structure and ground state.", "The gap of an oxide of Zn, Cd, In or tetravalent Sn in r²SCAN is often half the real one."], "caution": "Some of these results are doubtful; see the notes after them.", "values": {"host_band_gap_eV": 5.16, "stable_charges": [1, 0], "transition_levels": [{"charges": "+1/0", "above_valence_band_eV": 5.11, "below_conduction_band_eV": 0.06, "kind": "shallow donor"}]}, "structure": {"cell": {"a": 2.985, "b": 9.104, "c": 4.371}, "sites": [["Zn", "4d", 0, 0.3382, 0], ["Be", "2a", 0, 0, 0.0028], ["O", "2b", 0, 0.5, 0.298], ["O", "4d", 0, 0.1483, 0.2114]], "relaxed_in": "r²SCAN", "starting_structure": "a calculated one from the Alexandria database"}, "ground_state": {"method": "r²SCAN", "program": "our DFT code", "energy_above_hull_meV_per_atom": 64, "magnetic_order": "none"}, "notes_on_the_results": {"notes": ["VASP then ran DD-RSH-CAM on two of the defect's structures and on the perfect cell, with the atoms held. Those are the states that were stable in r²SCAN or might become so, and the hybrid hasn't tested any other charge. The valence-band top is the perfect cell's highest level, moved by r²SCAN's step from its k-point to the true top, and the gap of 5.2 eV is DD-RSH-CAM's by our DFT code. DD-RSH-CAM's share of exact exchange falls from 100% at short range to 26% at long range, which is the inverse of the crystal's electronic permittivity, and is half way between at 0.3 Å.", "As the Fermi level rises through the gap, the defect's charge goes from +1 to 0. (+1/0) is shallow: no deeper state of its electron was found, and a hydrogen-like model with a calculated band mass of 0.32 free-electron masses binds it by roughly 0.055 eV. No negative state was found to be stable in the gap.", "Counting from the valence-band top, the study from r²SCAN's energies, in HSE06's gap of 3.6 eV, has (+1/0) shallow, about 0.055 eV from the conduction-band bottom by a hydrogen-like model.", "At a charge of +1, it has 4 O at 1.78 Å, where Zn had 4 O at 1.96 Å.", "In DD-RSH-CAM some of the charge is in a band at a charge of 0, so that state is left out.", "At a charge of −1 the extra electrons spread widely from each of the search's usual starting structures that settled in PBEsol, whose conduction band lies too low. So four distorted starting structures were relaxed again at a k-point where that band lies 1.07 eV higher. None gave a settled structure with those electrons localised in the gap. A DX centre isn't ruled out.", "These further numbers aren't settled. A state at a charge of 0 isn't counted, since some of the charge is in a band. If it is counted, then by DD-RSH-CAM's own states, at +1 and 0, (+1/0) lies 0.03 eV below the conduction-band bottom. The energy of so spread an electron depends on the cell. At its one k-point, the perfect crystal's lowest empty level lies 0.68 eV above the conduction-band bottom, and the electron gains up to 0.48 eV by exchange with itself.", "A shallow level's depth isn't the hybrid's own, since the model takes its mass and permittivity from the study in r²SCAN. In our tests on nine oxides of Zn, Cd or main-group metals, DD-RSH-CAM's gap was always wider than the measured one, by 0.7 eV on average. So this gap may be too wide, and levels may lie nearer one edge or both than is given."]}, "run_times": {"this_property": ["Our DFT code, r²SCAN DFPT permittivity and Born charges with their ground state (6 atoms, 243 k-points, further k-points of its own for the field's response): 22 s on 4 vCPUs (AMD EPYC).", "Our DFT code, RPA@r²SCAN dielectric matrix at one q-point with its ground state (6 atoms, 9 k-points, 533 empty bands, 150 eV screening cutoff): 8 s on 4 vCPUs (AMD EPYC).", "Our DFT code, DD-RSH-CAM single point (6 atoms, 144 k-points): 9 s on 16 vCPUs (AMD EPYC).", "Our DFT code, r²SCAN single point (6 atoms, 144 k-points): 5 s on 4 vCPUs (Intel Xeon 6975P-C).", "Our DFT code, HSE06 single point (6 atoms, 144 k-points): 10 s on 16 vCPUs (AMD EPYC).", "Our DFT code, r²SCAN single point with band energies (6 atoms, 384 k-points, bands at 4 k-points): 4 s on 4 vCPUs (AMD EPYC).", "Our DFT code, r²SCAN DFPT Γ-point phonons, permittivity and Born charges with their ground state (6 atoms, 243 k-points, further k-points of its own for the field's response): 36 s on 4 vCPUs (Intel Xeon 6975P-C).", "pydefect, finite-size charge corrections, 10 runs: 2 to 3 s each on 4 vCPUs (AMD EPYC), summing to 26 s.", "Its runs, timed or not, include those on the perfect crystal, and the semilocal search for the defect's structures."]}}